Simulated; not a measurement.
{"series": "a molecule that takes the H off one passivated site (at H120, a dangling bond on As, backed by two Ga and one In) in a stack of Al₂O₃ on In₀.₅Ga₀.₅As(110), by the molecule", "what_changes": "the molecule", "about": "These values are gathered from the members' own records, and the series may have further members that aren't given here. A pair of members is compared in the methods that have both. The methods disagree on it if two put it in opposite orders, each by more than any stated margin, and it's otherwise too close to tell if one is within that margin. Signs are counted likewise. A percentage is null where the mean size is within the margin. Agreement between methods doesn't show that they're right.", "quantities": [{"quantity": "the reaction energy, in eV", "methods_and_checks": [{"for": ["HF"], "about": "Plane-wave PAW DFT, with waves that fade out about a cutoff of 510 eV and end at 561, the one k-point (¼, ¼, ¼) and 0.01 eV of Gaussian smearing. A learned potential proposed each route, and r²SCAN and HSE06 each relaxed its ends and its elastic band, unless a member's note says otherwise. The other hybrids are single points on HSE06's path, and the other functionals on r²SCAN's. Each member has its own lowest route, so the partner atoms can differ, as well as what the series changes. A route has a start and an end. Each is this route's own local minimum, with the reactants or the products side by side, and their lowest form can lie well under it. A site alone was relaxed once from the clean stack's structure, with no search for lower forms. Against 10 measured activation energies of H₂'s reaction with dangling bonds and of the H's loss, with zero-point terms, HSE06 was 0.35 eV off on average (16% of their size). That missed our marks, but beat predicting no change between like cases. The others' mean misses were: HISS 0.36 eV (17%), r²SCAN 0.39 eV (18%). At the Si and Ge of a channel, its barriers counted from H₂ in the gas were on average 0.33 eV too low (21%), and its energies to free an H atom 0.48 eV too high (18%). Some of the measured barriers count from H₂ dissolved in the oxide, which could move that first error by 0.1 eV (6%) either way. Those are all in Si, SiGe, SiC or SiO₂, and no other material's, passivant's or step's energy was checked. On Al₂O₃ on In₀.₅Ga₀.₅As(110): Its faces' As was allowed to bond to the film's metal but not to O, which sets a large dipole. Six As and two Ga atoms there are threefold. In HSE06 the film's bands, and probably its defects' levels with them, lie 1.5 eV lower against the channel than on a cation-terminated (001) face, and the barrier for electrons is 1.2 eV in place of 2.8. Measured barriers are nearer the latter."}, {"for": ["H₂O"], "about": "Plane-wave PAW DFT, with waves that fade out about a cutoff of 510 eV and end at 561, the one k-point (¼, ¼, ¼) and 0.01 eV of Gaussian smearing. A learned potential proposed each route, and r²SCAN and HSE06 each relaxed its ends and its elastic band, unless a member's note says otherwise. The other hybrids are single points on HSE06's path, and the other functionals on r²SCAN's. Each member has its own lowest route, so the partner atoms can differ, as well as what the series changes. A route has a start and an end. Each is this route's own local minimum, with the reactants or the products side by side, and their lowest form can lie well under it. Against 10 measured activation energies of H₂'s reaction with dangling bonds and of the H's loss, with zero-point terms, HSE06 was 0.35 eV off on average (16% of their size). That missed our marks, but beat predicting no change between like cases. The others' mean misses were: HISS 0.36 eV (17%), r²SCAN 0.39 eV (18%). At the Si and Ge of a channel, its barriers counted from H₂ in the gas were on average 0.33 eV too low (21%), and its energies to free an H atom 0.48 eV too high (18%). Some of the measured barriers count from H₂ dissolved in the oxide, which could move that first error by 0.1 eV (6%) either way. Those are all in Si, SiGe, SiC or SiO₂, and no other material's, passivant's or step's energy was checked. On Al₂O₃ on In₀.₅Ga₀.₅As(110): Its faces' As was allowed to bond to the film's metal but not to O, which sets a large dipole. Six As and two Ga atoms there are threefold. In HSE06 the film's bands, and probably its defects' levels with them, lie 1.5 eV lower against the channel than on a cation-terminated (001) face, and the barrier for electrons is 1.2 eV in place of 2.8. Measured barriers are nearer the latter."}], "members": [{"member": "HF", "note": "In HSE06 and r²SCAN the program warned that an end may lie above its minimum, which would make the barrier from it too low. In HSE06 the path passes a well of at least 0.48 eV, so it is more than one step, and only one of its tops was climbed. In HSE06 the path dips at least 0.23 eV under its start on that side of the top, so the barrier from that dip is higher. In HSE06 the path dips at least 0.48 eV under its end on that side of the top, so the barrier from that dip is higher. In r²SCAN the path passes a well of at least 0.52 eV, so it is more than one step, and only one of its tops was climbed. In r²SCAN the path dips at least 0.24 eV under its start on that side of the top, so the barrier from that dip is higher. In r²SCAN the path dips at least 0.52 eV under its end on that side of the top, so the barrier from that dip is higher.", "r²SCAN": 1.17, "r²SCAN+rVV10": 1.16, "RPBE": 1.07}, {"member": "H₂O", "note": "In HSE06 and r²SCAN the program warned that an end may lie above its minimum, which would make the barrier from it too low. In HSE06 the path passes a well of at least 0.32 eV, so it is more than one step, and only one of its tops was climbed. In HSE06 the path dips at least 0.32 eV under its start on that side of the top, so the barrier from that dip is higher. In r²SCAN the path passes a well of at least 0.23 eV, so it is more than one step, and only one of its tops was climbed. In r²SCAN the path dips at least 0.23 eV under its start on that side of the top, so the barrier from that dip is higher. An H lies between its bonds at only one of HSE06's and r²SCAN's tops. So r²SCAN's zero-point terms may not suit the hybrids' barriers, and neither the hybrids' rates nor an isotope ratio is given.", "HSE06": 0.92, "HISS": 0.86, "r²SCAN": 0.86, "r²SCAN+rVV10": 0.86, "RPBE": 0.92}], "agreement": {"margin": 0.05, "all methods": {"on_each_member's_sign": {"agree": 2, "disagree": 0}, "on_each_pair's_order": {"agree": 1, "disagree": 0}}, "r²SCAN+rVV10 against r²SCAN": {"on_each_member's_sign": {"agree": 2, "disagree": 0}, "on_each_pair's_order": {"agree": 1, "disagree": 0}, "mean_difference": -0.005, "mean_absolute_difference_as_percent_of_the_mean_size": 0.5, "mean_absolute_difference_in_changes_between_members_as_percent_of_their_mean_size": 3.2}, "RPBE against r²SCAN": {"on_each_member's_sign": {"agree": 2, "disagree": 0}, "on_each_pair's_order": {"agree": 1, "disagree": 0}, "mean_difference": -0.02, "mean_absolute_difference_as_percent_of_the_mean_size": 7.9, "mean_absolute_difference_in_changes_between_members_as_percent_of_their_mean_size": 51.6}}}]}